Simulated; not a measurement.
{"formula": "Zr2Ir5Al", "space_group": "Pbam", "property": "optical response and colour of a metal", "method": {"name": "r²SCAN", "program": "dft", "known_error": "In our tests on 21 metals, its reflectance near 633 nm missed the measured one by 4 percentage points in the median, but by 19 to 28 in copper, TiN and AuAl₂, and in an earlier test by 38 in VN."}, "notes": ["The spectrum is that of independent particles, without local fields or spin–orbit coupling. The free electrons' damping isn't calculated, but taken as 0.1 eV. The transitions between bands are smeared by 0.1 eV, and their lifetimes, which would smooth peaks and dips, are left out.", "A reflectance is a flat surface's at normal incidence, and the colour is that of its mirror reflection in daylight. They and ε are means over polarisations. The film is free-standing and has that mean ε, and the sunlight is AM1.5G. The sphere is far smaller than the wavelength, and a value for a range is a mean over photon energy. The dip is the lowest clear local minimum from 390 to 750 nm, and its place is only rough.", "The lowest plasmon is taken as the first energy at which ε₁ rises through zero with an ε₂ under 2, or under 5 if that zero is sharp. The strongest peak of energy loss can lie far higher. Over 8 eV ε₁ often grazes zero, so the plasmon can be many eV wide, and another zero could have counted. Its energy hasn't been tested against measurement."], "structure": {"cell": {"a": 5.548, "b": 11.016, "c": 4.075}, "sites": [["Zr", "4g", 0.1921, 0.1379, 0], ["Ir", "2b", 0, 0, 0.5], ["Ir", "4g", 0.1944, 0.3895, 0], ["Ir", "4h", 0.055, 0.7513, 0.5], ["Al", "2d", 0, 0.5, 0.5]], "relaxed_in": "r²SCAN", "starting_structure": "a guess, made by putting other elements into another crystal's structure, and relaxing or resizing it with learned potentials"}, "values": {"unscreened_plasma_energy_of_free_electrons_eV": 2.85, "least_unscreened_plasma_energy_over_polarisations_eV": 2.48, "polarisation_of_plasmon_and_onset": "along a", "lowest_plasmon_eV": 14.8, "interband_onset_eV": null, "reflectance_percent": {"450 nm": 53, "550 nm": 52, "633 nm": 50, "650 nm": 50}, "permittivity_at_633_nm": {"ε1": 14, "ε2": 21}, "dip_in_reflectance": {"wavelength_nm": 650, "reflectance_percent": 50}, "interband_ε2": {"0.5 eV": 45, "0.75 eV": 43, "1 eV": 35, "1.25 eV": 27, "1.5 eV": 26, "2 eV": 22, "3 eV": 26, "5 eV": 13}, "colour_CIELAB": {"L*": 77, "a*": -1, "b*": -2, "C*": 2}, "sunlight_absorbed_by_an_opaque_piece_percent": 45, "daylight_through_a_10_nm_film_percent": 17, "width_of_hyperbolic_range_eV": 0.0, "absorption_of_a_small_sphere_in_water_um2_per_um3": {"400 to 700 nm": 7.7, "700 to 1350 nm": 4.0}, "mean_interband_ε2_from_800_to_2500_nm": 35}, "ground_state": {"method": "r²SCAN", "program": "dft", "energy_above_hull_meV_per_atom": 0, "magnetic_order": "none"}, "notes_on_the_results": {"notes": ["The free electrons' plasma energy is 2.85 eV (3.1 along a, 2.5 along b and 2.9 along c). The plasmon is given for light polarised along a, where the crystal conducts best. That polarisation's ε₁ first rises through zero at 0.56 eV, but with an ε₂ of 60 that is too damped to count as a plasmon. The lowest zero that is sharp, or has little loss, is the plasmon at 14.80 eV.", "Up to 8 eV, the mean ε₂ of the transitions between bands has a local peak of 26 at 3.0 eV. For light polarised along a, the ε₂ of the transitions between bands is already over 1 at 0.3 eV, the lowest energy that is looked at, so no onset is given. A clear window, in which it stays under 1 just above the plasmon, is looked for only where the plasmon lies under 5 eV.", "At 633 nm, depending on the polarisation, it reflects 49% along a, 53% along b and 47% along c, a contrast of 7 points by the unrounded values.", "The absorption of a small sphere of it in water has no strong, clear peak between 0.5 and 5 eV, but rises to 41 μm² per μm³ by 5 eV. The sphere's plasmon needs ε₁ near −3.5 and a small ε₂.", "From 3.58 eV to 4.01 eV, ε₁ is negative for one polarisation and positive for another, and that is the widest of several such stretches. But to count as hyperbolic it has to be larger in size than ε₂ in both, and no such range is 0.05 eV wide. Within that stretch it comes nearest at 3.78 eV, where ε is 2.4 + 22i along a, 1.4 + 23i along b and −3.2 + 28i along c."]}, "run_times": {"this_property": ["r²SCAN single point with independent-particle optics (16 atoms, 240 k-points, 120-point k-mesh for the optics, 260 bands, k·p interpolation between the k-points): 2.4 min on 4 vCPUs (AMD EPYC)."]}}